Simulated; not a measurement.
{"fragment": "CH3C(CH2)OH", "formula": "C3H6O", "face": "NiSi(111)", "about": "Part of a network of reactions for the thermal atomic layer deposition of NiSi on itself. The slab was cut from the crystal at rev-vdW-DF2's lattice (a = 5.156, b = 3.364, c = 5.600 Å), and is 8.2 Å thick, with its lowest 57% of atoms held and Ni and Si outermost. In rev-vdW-DF2 it had the lowest surface energy, by only 1 to 3%, of 39 endings of 9 low-index faces that aren't polar, each in its smallest cell, at chemical potentials midway between those of the film's equilibria with its two neighbouring solids. In rev-vdW-DF2's tests of this slab with Cl, CO and an adatom, a finer k-mesh than the energies' moved an energy of adsorption by up to 0.01 eV (0.8%), a wider cell (where the site was the same) by 0.009 eV (0.7%), and more held layers by 0.03 eV (2.3%), where the percentages are of those energies' mean size.", "method": "Plane-wave PAW DFT. rev-vdW-DF2 made the structures and vibrations, from starts that learned potentials proposed, and r²SCAN+rVV10, optB88-vdW and RPBE are single points on those structures. optB88-vdW is close kin to rev-vdW-DF2, so their agreement shows little, and RPBE has no dispersion, so it binds large fragments too weakly. A star marks what is adsorbed. Each fragment is alone in its cell on a clean face, where a film that grows is crowded and rough. Energies are electronic, with no zero-point energy unless they say so. The slab is Ni42Si48, with its lowest 51 atoms held, in a cell of 1.16 nm² by 25 Å, with a dipole correction. Its k-mesh is 2×2 shifted for structures and 3×3 shifted for energies, which are extrapolated from a Gaussian smearing of 0.2 eV. Each energy had a search for lower electronic states. rev-vdW-DF2's also tested for a magnet, and the other methods have spin only where it found one. Free molecules and solids were relaxed in rev-vdW-DF2 too, in cells and meshes of their own, and each method has one cutoff for them and the slab. Atoms count as bonded within 1.22 times the sum of their covalent radii plus 0.1 Å, and hollows of different stacking aren't told apart. Wavenumbers are with the slab held still, so by the reduced mass the stretch of a bond to one of its atoms is too low, by up to about half where that atom is much the lighter.", "search": "The learned potential PET-MAD relaxed 112 starts, which were made by docking it at random sites. It then tried 64 changes to the lowest. Another learned potential relaxed 144 more starts. DFT relaxed 5 of the proposed structures.", "known_errors": ["Against 9 binding energies of H, O and small molecules on Ru, Rh and Ir, derived from measurements, the mean absolute error was 0.33 eV (29% of the mean size) in rev-vdW-DF2, 0.49 (43%) in r²SCAN+rVV10, 0.33 (29%) in optB88-vdW and 0.29 (25%) in RPBE. In rev-vdW-DF2, all of them were too strong. RPBE's error is mostly that of NH₃ and two alkanes, which it binds too weakly or not at all. In rev-vdW-DF2, 7 differences between them of over 0.2 eV (0.61 on average) were 25% off, and 100% had the right sign. So rev-vdW-DF2 missed our pass mark (0.2 eV and 25%, with differences under 50% off and 85% right in sign). Trends between faces are barely tested. No measured case had a halogen, a precursor or a large ligand, or was on Mo or a compound.", "A random 75 early fragments were searched again, about three times as hard and from another seed. In rev-vdW-DF2 that found a state over 0.1 eV lower (3% of a mean formation energy) in 6 of them, by at most 0.8 eV. The larger ones among them had had about 50 to 65 starts on PET-MAD, where later ones have 112."], "first_starts_that_became_something_else_on_PET-MAD": {"CH3CCH2* + OH*": 1}, "adsorption_energy_eV": {"reaction": "CH3C(CH2)OH(g) → CH3C(CH2)OH*", "rev-vdW-DF2": -1.75, "r²SCAN+rVV10": -2.09, "optB88-vdW": -1.75, "RPBE": -0.68, "range": "1.41 eV, 90% of their mean size (0.34 eV without RPBE)", "signs": "agree"}, "formation_energy_eV": {"reaction": "3 CH4(g) + H2O(g) → CH3C(CH2)OH* + 4 H2(g)", "rev-vdW-DF2": 1.59, "r²SCAN+rVV10": 1.64, "optB88-vdW": 1.56, "RPBE": 3.04, "range": "1.48 eV, 76% of their mean size (0.08 eV without RPBE)", "signs": "agree"}, "desorption": {"about": "Whole, by detailed balance with an ideal gas, assuming that every collision sticks with no barrier, on 15 sites a nm². It may react sooner. The adsorbate's atoms vibrate harmonically on a rigid slab, with imaginary modes and those under 50 cm⁻¹ raised to that, which understates the entropy of what is loosely bound.", "°C": [200, 300, 400], "rev-vdW-DF2_zero_point_change_on_adsorbing_eV": 0.03, "free_energy_of_adsorption_at_10_Pa_eV": {"rev-vdW-DF2": [-0.33, -0.04, 0.25], "r²SCAN+rVV10": [-0.67, -0.37, -0.08], "optB88-vdW": [-0.33, -0.04, 0.25], "RPBE": [0.75, 1.04, 1.33]}, "log10_rate_constant_per_s": {"rev-vdW-DF2": [0.5, 3.7, 5.8], "r²SCAN+rVV10": [-3.1, 0.7, 3.3], "optB88-vdW": [0.5, 3.7, 5.9], "RPBE": [12.0, 13.1, 13.9], "range": [15.1, 12.4, 10.6], "range_without_RPBE": [3.6, 3.0, 2.6]}}, "in_rev-vdW-DF2": {"bonded": "C to 1 Si (×2); O to 1 Si", "bonds_to_the_slab_Å": {"C1–Si(s)": [1.93], "C4–Si(s)": [2.0], "O9–Si(s)": [1.94]}, "own_bonds_Å": {"C1–C4": 1.53, "C4–C5": 1.51, "C4–O9": 1.53}, "bader_charge_e": -1.32, "bader_charges_e": {"C1": -0.62, "C4": -0.2, "C5": 0.03, "O9": -1.17}, "work_function_eV": {"clean": 4.92, "with_it": 4.07}, "largest_move_of_a_slab_atom_Å": 0.34, "wavenumbers_cm-1": "135 155 177 246 254 305 341 434 487 542 611 661 720 873 972 1030 1069 1108 1157 1206 1352 1374 1420 1428 2895 2918 2964 2992 3016 3477", "poses_and_their_eV_above_it_on_the_structures_mesh": [["C to 1 Si (×2); O to 1 Si", 0.0], ["C to 1 Si (×2); O to 1 Si", 0.13], ["C to 1 Si (×2); O to 1 Si", 0.27], ["C to 1 Si (×2)", 0.3], ["C to 1 Si (×2)", 0.4]], "structure_Å": "C1 0.00 0.00 1.70; H2 0.62 -0.44 2.51; H3 -0.23 1.03 2.01; C4 -1.32 -0.75 1.55; C5 -2.27 -0.61 2.72; H6 -3.16 -1.22 2.58; H7 -2.59 0.45 2.79; H8 -1.77 -0.88 3.67; O9 -1.01 -2.25 1.44; H10 -0.30 -2.49 2.08; Si(s) 0.95 0.10 0.02; Si(s) -2.20 -0.42 -0.22; Si(s) -0.46 -2.79 -0.34"}, "run_times": ["a search for a fragment's poses with the learned potential PET-MAD (100 atoms): 673 s on 16 vCPUs (AMD EPYC).", "relaxations with a learned potential, and not DFT (100 atoms): 38 s on one shared H100.", "rev-vdW-DF2 relaxation of a slab, 6 runs (90 to 100 atoms): 40 to 171 s each on 16 vCPUs (AMD EPYC).", "rev-vdW-DF2 single point on a slab, with a search for lower electronic states, 3 runs (90 to 100 atoms): 27 to 401 s each on 16 vCPUs (AMD EPYC).", "r²SCAN+rVV10 single point on a slab, with a search for lower electronic states, 2 runs (90 to 100 atoms): 126 to 177 s each on 16 vCPUs (AMD EPYC).", "optB88-vdW single point on a slab, with a search for lower electronic states, 2 runs (90 to 100 atoms): 44 to 45 s each on 16 vCPUs (AMD EPYC).", "RPBE single point on a slab, with a search for lower electronic states, 2 runs (90 to 100 atoms): 29 to 54 s each on 16 vCPUs (AMD EPYC).", "rev-vdW-DF2 force constants of an adsorbate by finite differences in the DFT code, 2 runs (100 atoms): 422 to 646 s each on 16 vCPUs (AMD EPYC)."]}